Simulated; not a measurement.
{"formula": "Ba2ScAsO6", "space_group": "Fm-3m", "property": "orbital make-up of the electronic states", "method": {"name": "r²SCAN, with Löwdin's projections of the states", "program": "our DFT code", "known_error": "In our tests on 61 crystals, our DFT code and VASP agreed within 0.05 eV on a centre and 1 point on a share nine times in ten, but another choice of orbitals often changes a share by 10 to 60% of itself, and typically moves a centre by 0.1 eV, or by 0.3 for an early metal's d and 0.7 for a metal's p."}, "notes": ["Our DFT code projects the states on free atoms' orbitals, made orthogonal by Löwdin's method, and our own script averages over energy, so counts and shares are approximate.", "A shell's centre is the mean energy of the middle 80% of its filled states, over all its element's atoms, and its marks are the means around their 10% and 90% points. Its count includes its share of the bonds, so a formally empty shell has one too.", "What a shell has below the lowest energy that is counted, as in the 2s bands of N, O and F, is left out, so its count can be short.", "Energies are from the valence-band top, and states are counted down to −12 eV, or −17 for Ba 5p and As 4s. A shell may have gaps between its marks, so its centre is a mean and needn't be a level. Weight in a distant band can pull a mark far out, and the centre too.", "The shares of the highest filled and the lowest empty state are means over any states that are degenerate with them. Those within 0.3 eV can differ, since a flatter band nearby can outweigh that state.", "The rest of the states lies in shells that aren't named, such as most elements' outer s, or in no orbital, as between the atoms. Most metals' empty p shells aren't projected on, so their neighbours' counts and shares take in part of that weight.", "The empty d shell of Ba is projected on for the shares, and not for the counts.", "The d shells of Ba and Sc are wide enough to take in part of the neighbours' states, so their weight in the filled states can be too high.", "These states are calculated without spin–orbit coupling, which would split Ba 5p.", "The remaining notes are on the crystal's structure and ground state.", "The gap in r²SCAN is typically 20 to 30% too narrow, by our tests."], "values": {"filled_shells": {"Ba 5p": {"electrons_per_atom": 5.9, "centre_eV": -10.07, "lower_mark_eV": -10.4, "upper_mark_eV": -8.0}, "Sc 3d": {"electrons_per_atom": 1.3, "centre_eV": -2.75, "lower_mark_eV": -7.0, "upper_mark_eV": -1.2}, "As 4s": {"electrons_per_atom": 0.7, "centre_eV": -9.04, "lower_mark_eV": -10.1, "upper_mark_eV": -8.7}, "As 4p": {"electrons_per_atom": 1.2, "centre_eV": -5.07, "lower_mark_eV": -5.5, "upper_mark_eV": -4.7}, "O 2p": {"electrons_per_atom": 5.1, "centre_eV": -2.03, "lower_mark_eV": -5.6, "upper_mark_eV": -0.5}}, "shares_within_0.3_eV_of_the_valence_band_top_percent": {"O 2p": 97, "Ba 5d": 2, "the rest": 1}, "shares_within_0.3_eV_of_the_conduction_band_bottom_percent": {"Sc 3d": 36, "As 4s": 30, "O 2p": 21, "Ba 5d": 2, "the rest": 11}, "shares_of_the_highest_filled_state_percent": {"O 2p": 99, "the rest": 1}, "shares_of_the_lowest_empty_state_percent": {"Sc 3d": 38, "As 4s": 30, "O 2p": 19, "Ba 5d": 2, "the rest": 11}}, "structure": {"cell": {"a": 8.005}, "sites": [["Ba", "8c", 0.25, 0.25, 0.25], ["Sc", "4a", 0, 0, 0], ["As", "4b", 0.5, 0.5, 0.5], ["O", "24e", 0.2661, 0, 0]], "relaxed_in": "r²SCAN", "starting_structure": "a calculated one from the Open Quantum Materials Database"}, "ground_state": {"method": "r²SCAN", "program": "our DFT code", "energy_above_hull_meV_per_atom": 78, "magnetic_order": "none"}, "notes_on_the_results": {"notes": ["The highest energy at which Ba 5p holds most of the states is −9.71 eV, and the next band begins 0.20 eV above that."]}, "run_times": {"this_property": ["Our DFT code, r²SCAN single point with density of states, 2 runs (10 atoms, 6×6×6 k-mesh, 12×12×12 k-mesh for the density of states): 6 to 7 s each on 16 vCPUs (AMD EPYC).", "Of these, the runs added for the analysis of the shells (methods run: r²SCAN) used 1.9 vCPU-minutes.", "Of these, the runs added for the analysis of the band edges (methods run: r²SCAN) used 96 vCPU-seconds.", "A calculation may also rest on runs that weren't added for it."]}}